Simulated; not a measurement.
{"formula": "Zr4IrPd", "space_group": "P4/mcc", "property": "relaxed structure and formation energy", "method": {"name": "r²SCAN", "program": "dft", "known_error": "On alloys and other crystals with few anions or none in our tests, it missed measured formation enthalpies by 0.05 eV per atom and volumes by 1.5% on average. Its competing phases and elements may have used any of our builds. Put on one zero, their energies agreed within 0.13 meV per atom in nine of ten, but about one magnetic run in fifty ended in another state."}, "notes": ["A learned potential took the relaxation's first steps, and DFT finished it. No distortion of lower symmetry was looked for, except any that an order of spins or orbitals brings, so the crystal may be unstable against one.", "The values with spin–orbit coupling rest on a further run, with no atom moved. All the others leave it out.", "The hull is built from a list of measured and predicted phases of these elements, in the same method. Most of those were relaxed by a learned potential and then loosely by DFT, which in a few left the potential's cell as it was.", "In our tests the cohesive energies of 22 transition metals missed by 0.4 eV per atom on average, and a compound carries its elements' errors in proportion.", "The states at the Fermi level are averaged over about 0.1 eV.", "The formation energy is relative to ω-Zr (lower in r²SCAN than its usual form), fcc Ir and fcc Pd (ferromagnetic in r²SCAN, unlike the real metal; the moments lower that metal by about 10 meV per Pd atom).", "Our list of phases has no other structure of this formula, so none was compared."], "values": {"formation_energy_eV_per_atom": -0.605, "energy_above_hull_meV_per_atom": 22, "cohesive_energy_eV_per_atom": 6.27, "band_gap_eV": 0.0, "states_at_fermi_level_per_eV_per_atom": 1.04, "unenhanced_sommerfeld_coefficient_mJ_per_K2_per_mol_of_atoms": 2.46, "density_g_per_cm3": 9.08, "volume_Å3_per_atom": 20.22, "magnetic_order": "none", "formation_energy_with_spin_orbit_eV_per_atom": -0.607, "band_gap_with_spin_orbit_eV": 0.0, "states_at_fermi_level_with_spin_orbit_per_eV_per_atom": 1.07, "dimensions_of_bonding": 3, "is_polar": false, "nearest_neighbours_Å": {"Pd–Pd": 2.79, "Zr–Ir": 2.79}, "neighbours": {"Zr": "2 Ir at 2.79 Å, 2 Pd at 2.88 Å and 11 Zr at 3.04 to 3.57 Å", "Ir": "8 Zr at 2.79 Å and 2 Ir at 2.79 Å", "Pd": "2 Pd at 2.79 Å and 8 Zr at 2.88 Å"}, "lowest_mixture_of_other_formulas": [{"formula": "Zr2Ir", "space_group": "Pnma", "share_of_atoms": 0.5, "formation_energy_eV_per_atom": -0.765, "structure_is_from": "Alexandria"}, {"formula": "Zr2Pd", "space_group": "I4/mmm", "share_of_atoms": 0.5, "formation_energy_eV_per_atom": -0.49, "structure_is_from": "the Materials Project"}], "energy_above_that_mixture_meV_per_atom": 22}, "structure": {"cell": {"a": 6.589, "c": 5.587}, "sites": [["Zr", "8m", 0.1572, 0.3312, 0], ["Ir", "2a", 0, 0, 0.25], ["Pd", "2c", 0.5, 0.5, 0.25]], "relaxed_in": "r²SCAN", "before_relaxation": {"source": "a calculated one from the Alexandria database", "space_group": "P4/mcc", "cell": {"a": 6.63, "c": 5.576}, "sites": [["Zr", "8m", 0.1567, 0.3326, 0], ["Ir", "2a", 0, 0, 0.25], ["Pd", "2c", 0.5, 0.5, 0.25]]}}, "notes_on_the_results": {"notes": ["No lower state came from starting with parallel or opposed spins."]}, "run_times": {"relaxation_and_ground_state": ["The learned potential PET-MAD, first guess at the structure, which DFT may not use (12 atoms): 17 s on 4 vCPUs (AMD EPYC).", "r²SCAN single point, 15 runs (12 atoms): from 12 s (128 k-points, light settings) to 56 s (128 k-points, spin-polarised, light settings) on 4 vCPUs (Intel Xeon), summing to 7.8 min.", "r²SCAN single point, 3 runs (spin-polarised, light settings): from 25 s (12 atoms, 128 k-points) to 32 s (24 atoms, 64 k-points) on 16 vCPUs (Intel Xeon), summing to 85 s.", "r²SCAN relaxation (12 atoms, 160 k-points, 5 steps): 16 s on 16 vCPUs (Intel Xeon).", "r²SCAN single point with band energies (12 atoms, 180 k-points, bands at 108 k-points): 8 s on 16 vCPUs (AMD EPYC).", "r²SCAN single point with density of states (12 atoms, 108 k-points, 864-point k-mesh for the density of states): 13 s on 16 vCPUs (Intel Xeon).", "r²SCAN+SOC single point with density of states (12 atoms, 108 k-points, 864-point k-mesh for the density of states): 50 s on 16 vCPUs (Intel Xeon).", "Together these used 78 vCPU-minutes."]}}